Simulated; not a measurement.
{"formula": "VPdAu6", "space_group": "P4/mmm", "property": "altermagnetism and spin splitting", "method": {"name": "r²SCAN", "program": "dft", "known_error": "Its classing of a given order agreed with a second analysis for all 137 antiferromagnets in our tests, so it is as sure as the calculated order and structure."}, "notes": ["The values leave out spin–orbit coupling.", "The remaining notes are on the crystal's structure and ground state.", "r²SCAN can give a metal moments that are too large, or that the real one lacks, and can choose the wrong order."], "caution": "The crystal's structure or ground state is in some doubt; see the notes after the results.", "structure": {"cell": {"a": 5.898, "c": 3.902}, "sites": [["V", "1a", 0, 0, 0], ["Pd", "1c", 0.5, 0.5, 0], ["Au", "2f", 0, 0.5, 0], ["Au", "4k", 0.2462, 0.2462, 0.5]], "relaxed_in": "r²SCAN", "starting_structure": "a calculated one from the Alexandria database"}, "values": {"is_altermagnet": false, "largest_spin_moment_within_a_sphere_μB": 2.56}, "ground_state": {"method": "r²SCAN", "program": "dft", "energy_above_hull_meV_per_atom": 58, "magnetic_order": "antiferromagnetic"}, "notes_on_the_results": {"notes": ["In the calculated order, spins are opposed in all of the V–V pairs at 3.90 Å. The real crystal's pattern can be another.", "It isn't an altermagnet, since a translation takes one spin's atoms to the other's, which makes the two spins' bands the same at every k-point. None of the orders that were searched is one.", "The remaining notes are on the crystal's structure and ground state.", "In its magnetic order, a distortion strains the crystal by up to 0.6%, which is averaged out in the structure that is given."]}}